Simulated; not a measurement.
{"series": "Responses to fields and strains: Hf0.5Zr0.5O2 with n Y on cation sites and n P on cation sites, in a cell of 32 formula units, stress-free", "what_changes": "the number n", "about": "These values are gathered from the members' own records, and the series may have further members that aren't given here. A pair of members is compared in the methods that have both. The methods disagree on it if two put it in opposite orders, each by more than any stated margin, and it's otherwise too close to tell if one is within that margin. Signs are counted likewise. A percentage is null where the mean size is within the margin. Agreement between methods doesn't show that they're right.", "quantities": [{"quantity": "the polar phase's mean static permittivity", "methods_and_checks": ["DFT, for one domain at 0 K, from structures that the learned potential PET-MAD proposed. Each functional has its own relaxations. Against measurements, the static permittivity of stress-free cells in r²SCAN+rVV10 had errors of −31 to +145% (8 values) in HfO2 and its alloys and −11 to +27% (6 values) in ZrO2 and its alloys."], "members": [{"member": "n = 0 (Hf16Zr16O64)", "r²SCAN+rVV10": 22.9, "r²SCAN": 23.6, "PBEsol": 24.2, "LDA": 22.7, "HSE06": 22.7}, {"member": "n = 1 (Hf15Zr15YPO64)", "r²SCAN+rVV10": 23.1, "r²SCAN": 24.0, "PBEsol": 24.5, "LDA": 23.0, "HSE06": 23.2}, {"member": "n = 2 (Hf14Zr14Y2P2O64)", "r²SCAN+rVV10": 23.2, "r²SCAN": 24.3, "PBEsol": 24.5, "LDA": 23.3, "HSE06": 25.4}, {"member": "n = 3 (Hf13Zr13Y3P3O64)", "note": "No value in r²SCAN+rVV10. It relaxed to a structure nearer to the tetragonal phase."}], "agreement": {"margin": 0.2, "all methods": {"on_each_member's_sign": {"agree": 3, "disagree": 0}, "on_each_pair's_order": {"agree": 1, "disagree": 0, "too_close_to_tell": 2}}, "r²SCAN against r²SCAN+rVV10": {"on_each_member's_sign": {"agree": 3, "disagree": 0}, "on_each_pair's_order": {"agree": 1, "disagree": 0, "too_close_to_tell": 2}, "mean_difference": 0.9, "mean_absolute_difference_as_percent_of_the_mean_size": 3.9, "mean_absolute_difference_in_changes_between_members_as_percent_of_their_mean_size": 133.3}, "PBEsol against r²SCAN+rVV10": {"on_each_member's_sign": {"agree": 3, "disagree": 0}, "on_each_pair's_order": {"agree": 1, "disagree": 0, "too_close_to_tell": 2}, "mean_difference": 1.33, "mean_absolute_difference_as_percent_of_the_mean_size": 5.8, "mean_absolute_difference_in_changes_between_members_as_percent_of_their_mean_size": 33.3}, "LDA against r²SCAN+rVV10": {"on_each_member's_sign": {"agree": 3, "disagree": 0}, "on_each_pair's_order": {"agree": 1, "disagree": 0, "too_close_to_tell": 2}, "mean_difference": -0.0667, "mean_absolute_difference_as_percent_of_the_mean_size": 0.6, "mean_absolute_difference_in_changes_between_members_as_percent_of_their_mean_size": 100.0}, "HSE06 against r²SCAN+rVV10": {"on_each_member's_sign": {"agree": 3, "disagree": 0}, "on_each_pair's_order": {"agree": 1, "disagree": 0, "too_close_to_tell": 2}, "mean_difference": 0.7, "mean_absolute_difference_as_percent_of_the_mean_size": 3.6, "mean_absolute_difference_in_changes_between_members_as_percent_of_their_mean_size": 800.0}}}, {"quantity": "the polar phase's e33, in C/m²", "methods_and_checks": ["DFT, for one domain at 0 K, from structures that the learned potential PET-MAD proposed. Each functional has its own relaxations. Signs are for an axis along the polarisation, as counted from the fluorite structure. This quantity wasn't checked against measurements in HfO2 or ZrO2."], "members": [{"member": "n = 0 (Hf16Zr16O64)", "r²SCAN+rVV10": -1.52, "r²SCAN": -1.37, "PBEsol": -1.44, "LDA": -1.61, "HSE06": -1.35}, {"member": "n = 1 (Hf15Zr15YPO64)", "r²SCAN+rVV10": -1.33, "r²SCAN": -1.22, "PBEsol": -1.23, "LDA": -1.42, "HSE06": -1.21}, {"member": "n = 2 (Hf14Zr14Y2P2O64)", "r²SCAN+rVV10": -0.79, "r²SCAN": -0.71, "PBEsol": -0.65, "LDA": -0.88, "HSE06": -1.08}, {"member": "n = 3 (Hf13Zr13Y3P3O64)", "note": "No value in r²SCAN+rVV10. It relaxed to a structure nearer to the tetragonal phase."}], "agreement": {"margin": 0.015, "all methods": {"on_each_member's_sign": {"agree": 3, "disagree": 0}, "on_each_pair's_order": {"agree": 3, "disagree": 0}}, "r²SCAN against r²SCAN+rVV10": {"on_each_member's_sign": {"agree": 3, "disagree": 0}, "on_each_pair's_order": {"agree": 3, "disagree": 0}, "mean_difference": 0.113, "mean_absolute_difference_as_percent_of_the_mean_size": 9.3, "mean_absolute_difference_in_changes_between_members_as_percent_of_their_mean_size": 9.6}, "PBEsol against r²SCAN+rVV10": {"on_each_member's_sign": {"agree": 3, "disagree": 0}, "on_each_pair's_order": {"agree": 3, "disagree": 0}, "mean_difference": 0.107, "mean_absolute_difference_as_percent_of_the_mean_size": 8.8, "mean_absolute_difference_in_changes_between_members_as_percent_of_their_mean_size": 8.2}, "LDA against r²SCAN+rVV10": {"on_each_member's_sign": {"agree": 3, "disagree": 0}, "on_each_pair's_order": {"agree": 3, "disagree": 0}, "mean_difference": -0.09, "mean_absolute_difference_as_percent_of_the_mean_size": 7.4, "mean_absolute_difference_in_changes_between_members_as_percent_of_their_mean_size": 0.0}, "HSE06 against r²SCAN+rVV10": {"on_each_member's_sign": {"agree": 3, "disagree": 0}, "on_each_pair's_order": {"agree": 3, "disagree": 0}, "mean_difference": 0.0, "mean_absolute_difference_as_percent_of_the_mean_size": 15.9, "mean_absolute_difference_in_changes_between_members_as_percent_of_their_mean_size": 63.0}}}, {"quantity": "the polar phase's d33 with its plane clamped, in pm/V", "methods_and_checks": ["DFT, for one domain at 0 K, from structures that the learned potential PET-MAD proposed. Each functional has its own relaxations. Signs are for an axis along the polarisation, as counted from the fluorite structure. This quantity wasn't checked against measurements in HfO2 or ZrO2."], "members": [{"member": "n = 0 (Hf16Zr16O64)", "r²SCAN+rVV10": -3.88, "r²SCAN": -3.48, "PBEsol": -3.82, "LDA": -4.16, "HSE06": -3.32}, {"member": "n = 1 (Hf15Zr15YPO64)", "r²SCAN+rVV10": -3.73, "r²SCAN": -3.44, "PBEsol": -3.58, "LDA": -3.96, "HSE06": -3.33}, {"member": "n = 2 (Hf14Zr14Y2P2O64)", "r²SCAN+rVV10": -2.3, "r²SCAN": -2.07, "PBEsol": -1.93, "LDA": -2.57, "HSE06": -3.52}, {"member": "n = 3 (Hf13Zr13Y3P3O64)", "note": "No value in r²SCAN+rVV10. It relaxed to a structure nearer to the tetragonal phase."}], "agreement": {"margin": 0.05, "all methods": {"on_each_member's_sign": {"agree": 3, "disagree": 0}, "on_each_pair's_order": {"agree": 0, "disagree": 2, "too_close_to_tell": 1}}, "r²SCAN against r²SCAN+rVV10": {"on_each_member's_sign": {"agree": 3, "disagree": 0}, "on_each_pair's_order": {"agree": 2, "disagree": 0, "too_close_to_tell": 1}, "mean_difference": 0.307, "mean_absolute_difference_as_percent_of_the_mean_size": 9.3, "mean_absolute_difference_in_changes_between_members_as_percent_of_their_mean_size": 10.8}, "PBEsol against r²SCAN+rVV10": {"on_each_member's_sign": {"agree": 3, "disagree": 0}, "on_each_pair's_order": {"agree": 3, "disagree": 0}, "mean_difference": 0.193, "mean_absolute_difference_as_percent_of_the_mean_size": 5.9, "mean_absolute_difference_in_changes_between_members_as_percent_of_their_mean_size": 19.6}, "LDA against r²SCAN+rVV10": {"on_each_member's_sign": {"agree": 3, "disagree": 0}, "on_each_pair's_order": {"agree": 3, "disagree": 0}, "mean_difference": -0.26, "mean_absolute_difference_as_percent_of_the_mean_size": 7.9, "mean_absolute_difference_in_changes_between_members_as_percent_of_their_mean_size": 3.2}, "HSE06 against r²SCAN+rVV10": {"on_each_member's_sign": {"agree": 3, "disagree": 0}, "on_each_pair's_order": {"agree": 0, "disagree": 2, "too_close_to_tell": 1}, "mean_difference": -0.0867, "mean_absolute_difference_as_percent_of_the_mean_size": 22.0, "mean_absolute_difference_in_changes_between_members_as_percent_of_their_mean_size": 112.7}}}, {"quantity": "the tetragonal phase's mean static permittivity", "methods_and_checks": ["DFT, for one domain at 0 K, from structures that the learned potential PET-MAD proposed. Each functional has its own relaxations. Against measurements, the static permittivity of stress-free cells in r²SCAN+rVV10 had errors of −31 to +145% (8 values) in HfO2 and its alloys and −11 to +27% (6 values) in ZrO2 and its alloys."], "members": [{"member": "n = 0 (Hf16Zr16O64)", "r²SCAN+rVV10": 60.2, "r²SCAN": 77.3, "PBEsol": 63.4, "LDA": 46.2, "HSE06": 62.9}, {"member": "n = 1 (Hf15Zr15YPO64)", "note": "In r²SCAN the tetragonal cell has distorted with the cell's own period, and only 70% of the Hf and Zr that could have eight bonds keep them. That can halve its permittivity. The other methods are in a less distorted form. The tetragonal phase's ions don't respond linearly to fields of ±1 MV/cm in r²SCAN+rVV10, so its linear values may hold only for much smaller ones.", "r²SCAN+rVV10": 47.7, "r²SCAN": 41.5, "PBEsol": 51.1, "LDA": 39.9, "HSE06": 77.9}, {"member": "n = 2 (Hf14Zr14Y2P2O64)", "note": "In every method the tetragonal cell has distorted with the cell's own period, and only 50 to 57% of the Hf and Zr that could have eight bonds keep them. That can halve its permittivity. The tetragonal phase's ions don't respond linearly to fields of ±1 MV/cm in r²SCAN+rVV10, so its linear values may hold only for much smaller ones.", "r²SCAN+rVV10": 39.3, "r²SCAN": 35.8, "PBEsol": 36.3, "LDA": 34.8, "HSE06": 32.9}, {"member": "n = 3 (Hf13Zr13Y3P3O64)", "note": "In r²SCAN+rVV10, r²SCAN, PBEsol and HSE06 the tetragonal cell has distorted with the cell's own period, and only 65 to 73% of the Hf and Zr that could have eight bonds keep them. That can halve its permittivity.", "r²SCAN+rVV10": 31.7, "r²SCAN": 34.2, "PBEsol": 34.9, "LDA": 31.6, "HSE06": 36.1}], "agreement": {"margin": 0.5, "all methods": {"on_each_member's_sign": {"agree": 4, "disagree": 0}, "on_each_pair's_order": {"agree": 4, "disagree": 2}}, "r²SCAN against r²SCAN+rVV10": {"on_each_member's_sign": {"agree": 4, "disagree": 0}, "on_each_pair's_order": {"agree": 6, "disagree": 0}, "mean_difference": 2.47, "mean_absolute_difference_as_percent_of_the_mean_size": 16.4, "mean_absolute_difference_in_changes_between_members_as_percent_of_their_mean_size": 80.8}, "PBEsol against r²SCAN+rVV10": {"on_each_member's_sign": {"agree": 4, "disagree": 0}, "on_each_pair's_order": {"agree": 6, "disagree": 0}, "mean_difference": 1.7, "mean_absolute_difference_as_percent_of_the_mean_size": 7.2, "mean_absolute_difference_in_changes_between_members_as_percent_of_their_mean_size": 20.4}, "LDA against r²SCAN+rVV10": {"on_each_member's_sign": {"agree": 4, "disagree": 0}, "on_each_pair's_order": {"agree": 6, "disagree": 0}, "mean_difference": -6.6, "mean_absolute_difference_as_percent_of_the_mean_size": 14.8, "mean_absolute_difference_in_changes_between_members_as_percent_of_their_mean_size": 47.9}, "HSE06 against r²SCAN+rVV10": {"on_each_member's_sign": {"agree": 4, "disagree": 0}, "on_each_pair's_order": {"agree": 4, "disagree": 2}, "mean_difference": 7.73, "mean_absolute_difference_as_percent_of_the_mean_size": 24.4, "mean_absolute_difference_in_changes_between_members_as_percent_of_their_mean_size": 118.7}}}, {"quantity": "the monoclinic phase's mean static permittivity", "methods_and_checks": ["DFT, for one domain at 0 K, from structures that the learned potential PET-MAD proposed. Each functional has its own relaxations. Against measurements, the static permittivity of stress-free cells in r²SCAN+rVV10 had errors of −31 to +145% (8 values) in HfO2 and its alloys and −11 to +27% (6 values) in ZrO2 and its alloys."], "members": [{"member": "n = 0 (Hf16Zr16O64)", "r²SCAN+rVV10": 18.5, "r²SCAN": 18.8, "PBEsol": 19.4, "LDA": 18.5, "HSE06": 18.1}, {"member": "n = 1 (Hf15Zr15YPO64)", "r²SCAN+rVV10": 18.6, "r²SCAN": 19.1, "PBEsol": 19.5, "LDA": 18.4, "HSE06": 18.5}, {"member": "n = 2 (Hf14Zr14Y2P2O64)", "r²SCAN+rVV10": 18.0, "r²SCAN": 18.6, "PBEsol": 18.9, "LDA": 17.7, "HSE06": 18.1}, {"member": "n = 3 (Hf13Zr13Y3P3O64)", "note": "Its own record lists a doubt. Of two searches for the stress-free monoclinic phase, before any neutral vacancy was added, the less distorted cell was kept, which lay 18% of the way to another phase or variant. The other, at 31%, was 34 meV per formula unit lower in r²SCAN+rVV10.", "r²SCAN+rVV10": 18.6, "PBEsol": 19.2, "LDA": 19.1}], "agreement": {"margin": 0.2, "all methods": {"on_each_member's_sign": {"agree": 4, "disagree": 0}, "on_each_pair's_order": {"agree": 2, "disagree": 1, "too_close_to_tell": 3}}, "PBEsol against r²SCAN+rVV10": {"on_each_member's_sign": {"agree": 4, "disagree": 0}, "on_each_pair's_order": {"agree": 3, "disagree": 0, "too_close_to_tell": 3}, "mean_difference": 0.825, "mean_absolute_difference_as_percent_of_the_mean_size": 4.5, "mean_absolute_difference_in_changes_between_members_as_percent_of_their_mean_size": 47.4}, "LDA against r²SCAN+rVV10": {"on_each_member's_sign": {"agree": 4, "disagree": 0}, "on_each_pair's_order": {"agree": 3, "disagree": 0, "too_close_to_tell": 3}, "mean_difference": 0.0, "mean_absolute_difference_as_percent_of_the_mean_size": 1.4, "mean_absolute_difference_in_changes_between_members_as_percent_of_their_mean_size": 136.8}, "r²SCAN against r²SCAN+rVV10": {"on_each_member's_sign": {"agree": 3, "disagree": 0}, "on_each_pair's_order": {"agree": 1, "disagree": 0, "too_close_to_tell": 2}, "mean_difference": 0.467, "mean_absolute_difference_as_percent_of_the_mean_size": 2.5, "mean_absolute_difference_in_changes_between_members_as_percent_of_their_mean_size": 50.0}, "HSE06 against r²SCAN+rVV10": {"on_each_member's_sign": {"agree": 3, "disagree": 0}, "on_each_pair's_order": {"agree": 1, "disagree": 0, "too_close_to_tell": 2}, "mean_difference": -0.133, "mean_absolute_difference_as_percent_of_the_mean_size": 1.1, "mean_absolute_difference_in_changes_between_members_as_percent_of_their_mean_size": 83.3}}}]}